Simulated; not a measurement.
{"formula": "La6Au2Al", "space_group": "Immm", "property": "electric field gradients and quadrupole couplings", "method": {"name": "r²SCAN", "program": "dft", "known_error": "These runs use's own PAW data, which differ from the ground state's."}, "notes": ["The gradients are for atoms at rest. Vzz is the tensor's principal value of largest size. A coupling is the size of eQVzz/h, for the isotope's tabulated quadrupole moment Q (Stone, IAEA, INDC(NDS)-0833, 2021). A site's number counts its element's sites in the structure's order.", "Spin–orbit coupling is left out, which can move the gradients at and beside Au. In our tests it moved some heavy elements' by next to nothing, and Bi's in Bi₂Se₃ by over half."], "caution": "Some of these results are doubtful; see the notes after them.", "structure": {"cell": {"a": 10.574, "b": 10.026, "c": 10.788}, "sites": [["La", "8l", 0, 0.2004, 0.1574], ["La", "8m", 0.3135, 0, 0.2499], ["La", "8n", 0.3347, 0.2803, 0], ["Au", "4e", 0.1846, 0, 0], ["Au", "4i", 0, 0, 0.3623], ["Al", "2b", 0, 0.5, 0.5], ["Al", "2d", 0.5, 0, 0.5]], "relaxed_in": "r²SCAN", "starting_structure": "a guess, made by putting other elements into a known structure and scaling its cell"}, "values": {"sites": {"La1": {"Vzz_1e21_V_per_m2": 8.7, "asymmetry": 0.29, "isotope": "139La", "quadrupole_coupling_size_MHz": 43.4, "highest_NQR_line_MHz": 9.21}, "La2": {"Vzz_1e21_V_per_m2": 11.7, "asymmetry": 0.56, "isotope": "139La", "quadrupole_coupling_size_MHz": 58.5, "highest_NQR_line_MHz": 12.1}, "La3": {"Vzz_1e21_V_per_m2": -14.4, "asymmetry": 0.36, "isotope": "139La", "quadrupole_coupling_size_MHz": 71.6, "highest_NQR_line_MHz": 15.1}, "Au1": {"Vzz_1e21_V_per_m2": 32.8, "asymmetry": 0.14, "Vzz_axis": "along c", "isotope": "197Au", "quadrupole_coupling_size_MHz": 434, "highest_NQR_line_MHz": 218}, "Au2": {"Vzz_1e21_V_per_m2": -24.8, "asymmetry": 0.31, "Vzz_axis": "along a", "isotope": "197Au", "quadrupole_coupling_size_MHz": 328, "highest_NQR_line_MHz": 167}, "Al1": {"Vzz_1e21_V_per_m2": 0.48, "asymmetry": 0.67, "isotope": "27Al", "quadrupole_coupling_size_MHz": 1.7, "highest_NQR_line_MHz": 0.474}, "Al2": {"Vzz_1e21_V_per_m2": 1.67, "asymmetry": 0.88, "isotope": "27Al", "quadrupole_coupling_size_MHz": 5.93, "highest_NQR_line_MHz": 1.6}}}, "ground_state": {"method": "r²SCAN", "program": "dft", "energy_above_hull_meV_per_atom": 66, "magnetic_order": "none"}, "notes_on_the_results": {"notes": ["By Löwdin's projections in the DFT code, Au1's d orbitals hold 9.53 electrons, and dxy + dx²−y² − (dxz + dyz)/2 − dz² is +0.02, with z along the axis of Vzz; Au2's d orbitals hold 9.51 electrons, and dxy + dx²−y² − (dxz + dyz)/2 − dz² is −0.03, with z along the axis of Vzz. These counts move charge from anions to cations, so they compare only between sites with like neighbours, and to about 0.03 electron. A positive imbalance makes Vzz more positive, but uneven p orbitals, which aren't counted, often outweigh it.", "The gradient at Au1 and Au2 is less sure than the known error says. Those of linear gold(I) were 11 to 38% too small, and those of square-planar gold(III) up to 1.9 mm/s off, most of all where the measured one is near zero.", "At La1, La2, La3, Al1 and Al2, a coarser mesh of k-points may change the gradient by up to a quarter, or by 0.04 × 10²¹ V/m² where it is small.", "Where the asymmetry is near 1, Vzz's sign and axis say little.", "The remaining notes are on the crystal's structure and ground state.", "The crystal's relaxation moved far from the starting structure."]}, "run_times": {"this_property": ["r²SCAN single point with electric field gradients (18 atoms, 7×7×7 k-mesh): 5.3 min on 4 vCPUs (Intel Xeon).", "r²SCAN single point with electric field gradients on a coarser k-mesh as a check (18 atoms, 192 k-points): 2.8 min on 4 vCPUs (Intel Xeon).", "r²SCAN single point (18 atoms, 192 k-points): 73 s on 16 vCPUs (Intel Xeon).", "Together these used 52 vCPU-minutes."]}}